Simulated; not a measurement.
{"formula": "Sc2ZrTiN4", "space_group": "P2/m", "property": "Bader charges", "method": {"name": "r²SCAN, with Bader's analysis of the density", "program": "our DFT code", "known_error": "In our tests on over 100 crystals, our DFT code's and VASP's mean charges of an element differed by 0.01 e in the median, and by about 0.3 e at most, in perchlorates, where our DFT code's match a calculation with all the electrons."}, "notes": ["A Bader charge is not an oxidation state: in a salt it's usually smaller, and in an alloy it also counts how the atoms share the space.", "Our own script averages the atoms' charges, and gives any maximum of the density on a bond between two like atoms of a non-metal or metalloid to those atoms.", "Electrons between the atoms, as in an electride, count as an atom's unless the density has a maximum there."], "values": {"mean_charges_e": {"Sc": 1.8, "Zr": 2.13, "Ti": 1.86, "N": -1.9}, "mean_basin_volumes_Å3": {"Sc": 8.7, "Zr": 10.7, "Ti": 8.3, "N": 13.0}}, "structure": {"cell": {"a": 5.439, "b": 3.148, "c": 5.47, "beta": 109.37}, "sites": [["Sc", "1a", 0, 0, 0], ["Sc", "1e", 0.5, 0.5, 0], ["Zr", "1f", 0, 0.5, 0.5], ["Ti", "1g", 0.5, 0, 0.5], ["N", "2m", 0.2551, 0, 0.7464], ["N", "2n", 0.2591, 0.5, 0.2584]], "relaxed_in": "r²SCAN", "starting_structure": "a calculated one from the Alexandria database"}, "ground_state": {"method": "r²SCAN", "program": "our DFT code", "energy_above_hull_meV_per_atom": 35, "magnetic_order": "none"}, "run_times": {"this_property": ["Our DFT code, r²SCAN single point with Bader charges (8 atoms, 960 k-points): 15 s on 16 vCPUs (Intel Xeon)."]}}